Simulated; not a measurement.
{"subject": "A step of wet etching: the Si–N bond of Si(NHSiH₃)₂F–NHSiH₃, attacked in water by NH₂OH, by its O, with 3 further water molecules", "context": "The cluster is a free molecule that stands for one site of silicon nitride, with no lattice to hold it. The etchant is met in hydroxylamine strippers. Clusters and etchants are crossed systematically, so this needn't be a workable etch, and one step's rate isn't a film's etch rate.", "cluster_smiles": "F[Si:1](N[SiH3])(N[SiH3])[NH:2][SiH3]", "etchant_smiles": "[OH:3]N", "numbered_atoms": "1 is the centre, 2 leaves it, and 3 or an atom like it attacks. Protons on N, O, S and halogens are free to move, so the names are of the starting forms.", "total_charge": 0, "method": {"search": "A learned potential (OrbMol-v2), with a correction for the solvent that we fitted to DFT, searched at random for the complexes, intermediates and saddles, with protons passing directly or by way of the other molecules. It kept only paths on which the named etchant breaks the named bond, though a water may bind the centre too, and which leave the cluster's other bonds whole. So an attack by another of the molecules, on another bond or on a capping group may be faster. Most of that search ran on a quicker network that we taught to copy the potential, which then refined the lowest. All structures are closed shells, so no path by way of radicals, or of the solid's own electrons and holes, was searched.", "structures_and_vibrations": "B3LYP-D4 in PySCF, in a C-PCM continuum of water with SMD's radii (but at least 2 Å for metals), then converged the lowest candidates, followed each saddle downhill to both its ends by relaxations in short steps, and gave the vibrations, by differences of its forces. Its basis is def2-SVP on H to F, and def2-TZVP on heavier atoms without the main groups' f functions, with diffuse functions on N, chalcogens and halogens. Every structure, vibration and energy here is from DFT or beyond. ", "energies": "Final energies are single points by PySCF, in the def2-TZVPD basis with density fitting, in SMD's continuum of water at 25 °C, with SMD18's radii for Br and I and at least 2 Å for each metal. Elements past Kr have def2's scalar-relativistic core potentials, and there is no other relativity, no spin–orbit coupling and no counterpoise correction. The second continuum is C-PCM, with 1.2 times the van der Waals radii (1.32 Å for H, and at least 2.4 Å for metals) and no surface tensions. The values in a vacuum are on the same structures. There most ions with two or more negative charges don't bind their last electrons, which only the basis holds in. CCSD(T) is a composite estimate of its basis limit in a vacuum, with ωB97M-V's solvation energy added: Hartree–Fock in quadruple zeta, MP2's correlation extrapolated from triple and quadruple zeta (both by PySCF), and Psi4's DLPNO-CCSD(T) less its local MP2 in triple zeta, with its normal cut-offs, but for a tight one on pairs and looser ones on triples. The bases are jun-cc-pV(n+d)Z for H, B to F and Al to Cl, cc-pwCVnZ for the d block, and aug-cc-pwCVnZ less its highest diffuse shell for the heavier p block, with core potentials from Cu on. The d block's outer cores and the heavier p block's d shells are correlated, and other cores are frozen. On 14 small reactions of ours, the local approximation was 0.014 eV (0.6% of their mean size) from canonical CCSD(T) on average, and at most 0.04 eV (3%), and bound every complex a little too weakly.", "charges_and_bond_orders": "Charges, Wiberg's bond orders (both in intrinsic atomic orbitals) and frontier levels are ωB97M-V's in SMD. Atoms are numbered by their lines in that point's own structure, and angles are in degrees.", "free_energies": "A free energy adds to each method's energy the zero-point and thermal terms of a rigid rotor and harmonic oscillator, with Grimme's free-rotor entropy for soft modes, at 1 mol/L. Each state is the lowest arrangement that was found for it, with no symmetry number or entropy of conformers, so values are for one bond. Changes of conformer and of hydrogen bonds, the moves of protons away from an intermediate's centre or within the reactants' and products' complexes, and a metal's uptake of water are all taken to be fast.", "barriers_and_rates": "The barrier is the largest rise in free energy along the path, from the separate reactants, their complex, or any intermediate that is reached before that rise's top. B3LYP-D4, with estimated thermal terms, judges which minima off the path are so reached. But where such a minimum seemed deep enough to raise the barrier, and its way in lay within about 30 kJ/mol of that top, ωB97M-V at 25 °C settles it for all methods. Every method's barrier is along the path that is lowest by ωB97M-V, which needn't be its own lowest. Rates are Eyring's, with no tunnelling or recrossing. The continuum is that of pure water at 25 °C at every temperature, which is a rough stand-in for a hot or concentrated bath, and its own entropy is counted in the energy. Bringing molecules together costs a gas's entropy here, so a barrier from the separate reactants probably grows too fast with temperature, by roughly 15 kJ/mol in 100 K, and these rates give no reliable activation energy."}, "known_errors": "These calculations missed their check against measurements, in every method. On 31 measured rates of molecules in water, ωB97M-V's barriers are 13 kJ/mol (17%) off on average, which is over a hundredfold in rate. It orders 49 of 53 clearly different pairs of molecules' rates rightly, but its differences are about as far off as the measured ones are large. Against 19 etch rates of Si, Ge and their compounds, each taken as one site's barrier, it's 27 kJ/mol (30%) off, and orders only 16 of 21 clear pairs rightly, so it doesn't predict selectivities. Its 22 activation energies are 30 kJ/mol (51%) too low on average. No molecule tested an oxidation, fluoride's attack on Si, or any bond of Si or Ge but Si–O, and nothing tested HfO₂, ZrO₂, a low-k film or any III–V compound but AlN. For Si–N bonds, ωB97M-V's barriers are 38 kJ/mol (40%) too low on average against six etch rates of silicon nitride, and they wrongly make it faster than silica in dilute HF. In our own tests, three new searches in place of the one, with an earlier and less thorough way of following them up, moved 102 barriers by 4 kJ/mol (6%) on average, 13 of them by over 10, and by at most 26. Converging and vibrating the structures again in a triple-zeta basis on every atom moved 21 smaller cases' barriers by 1.2 kJ/mol (1.4%) on average, and by at most 4. The forces leave out the grid's response. Adding it, on a finer grid, moved 34 structures' free energies by 0.3 kJ/mol on average (0.4% of a typical barrier), and by at most 3.", "separate_reactants": {"about": "The zero of every level is the cluster alone at 1 mol/L, and the etchant together with its waters at 1 mol/L, each in the continuum.", "cluster": {"centre": "Si2", "centre's_charge": 1.86, "centre's_neighbours": [{"atoms": "Si2–N7", "group": "NH(Si), which leaves", "length_ang": 1.703, "bond_order": 0.79, "charge": -1.2, "hydrogen_bonds_accepted": 0}, {"atoms": "Si2–F1", "group": "F", "length_ang": 1.627, "bond_order": 0.61, "charge": -0.59, "hydrogen_bonds_accepted": 0, "angle_from_the_leaving_atom": 109}, {"atoms": "Si2–N3", "group": "NH(Si)", "length_ang": 1.703, "bond_order": 0.79, "charge": -1.2, "hydrogen_bonds_accepted": 0, "angle_from_the_leaving_atom": 111}, {"atoms": "Si2–N5", "group": "NH(Si)", "length_ang": 1.704, "bond_order": 0.79, "charge": -1.2, "hydrogen_bonds_accepted": 0, "angle_from_the_leaving_atom": 110}], "highest_filled_eV": -10.02, "lowest_empty_eV": 0.86}, "etchant_with_its_waters": {"molecules": "H₃NO + 3 H₂O", "highest_filled_eV": -10.059}}, "mechanism": "associative: the centre takes a new group, and the bond breaks afterwards", "lowest_path_found": [{"point": "the reactants' complex", "molecules": "Si₄H₁₂N₃F + H₃NO + 3 H₂O", "free_energy_at_25_C_kJ_per_mol": {"ωB97M-V": 28.9, "PBE0-D3(BJ)": 25.6, "r²SCAN-D4": 25.4, "LC-ωPBE-D3(BJ)": 30.5, "ωB97M-V in C-PCM": 34.3}, "energy_without_thermal_terms_by_ωB97M-V_kJ_per_mol": -31.3, "centre": "Si2", "centre's_charge": 1.84, "centre's_neighbours": [{"atoms": "Si2–N7", "group": "NH(Si), which leaves", "length_ang": 1.703, "bond_order": 0.8, "charge": -1.19, "hydrogen_bonds_accepted": 0}, {"atoms": "Si2–F1", "group": "F", "length_ang": 1.632, "bond_order": 0.6, "charge": -0.57, "hydrogen_bonds_accepted": 1, "angle_from_the_leaving_atom": 108}, {"atoms": "Si2–N3", "group": "NH(Si)", "length_ang": 1.715, "bond_order": 0.77, "charge": -1.19, "hydrogen_bonds_accepted": 1, "angle_from_the_leaving_atom": 112}, {"atoms": "Si2–N5", "group": "NH(Si)", "length_ang": 1.695, "bond_order": 0.81, "charge": -1.21, "hydrogen_bonds_accepted": 0, "angle_from_the_leaving_atom": 112}]}, {"point": "saddle 1", "what": "Between the two ends of its descents, Si2–O9 forms.", "unstable_mode_per_cm": "61i", "that_mode_mostly_changes": ["Si2–O9"], "free_energy_at_25_C_kJ_per_mol": {"ωB97M-V": 45.3, "PBE0-D3(BJ)": 46.5, "r²SCAN-D4": 39.9, "LC-ωPBE-D3(BJ)": 46.7, "ωB97M-V in C-PCM": 59.2}, "energy_without_thermal_terms_by_ωB97M-V_kJ_per_mol": -16.8, "centre": "Si2", "centre's_charge": 1.81, "centre's_neighbours": [{"atoms": "Si2–N7", "group": "NH(Si), which leaves", "length_ang": 1.709, "bond_order": 0.78, "charge": -1.18, "hydrogen_bonds_accepted": 0}, {"atoms": "Si2–F1", "group": "F", "length_ang": 1.66, "bond_order": 0.55, "charge": -0.6, "hydrogen_bonds_accepted": 0, "angle_from_the_leaving_atom": 99}, {"atoms": "Si2–N3", "group": "NH(Si)", "length_ang": 1.708, "bond_order": 0.8, "charge": -1.18, "hydrogen_bonds_accepted": 0, "angle_from_the_leaving_atom": 124}, {"atoms": "Si2–N5", "group": "NH(Si)", "length_ang": 1.722, "bond_order": 0.76, "charge": -1.19, "hydrogen_bonds_accepted": 1, "angle_from_the_leaving_atom": 111}, {"atoms": "Si2–O9", "group": "O(N)", "length_ang": 2.618, "bond_order": 0.12, "charge": -0.63, "hydrogen_bonds_accepted": 2, "angle_from_the_leaving_atom": 78}]}, {"point": "intermediate 1", "what": "an adduct", "molecules": "Si₄H₁₅N₄OF + 3 H₂O", "free_energy_at_25_C_kJ_per_mol": {"ωB97M-V": 22.0, "PBE0-D3(BJ)": 26.9, "r²SCAN-D4": 16.6, "LC-ωPBE-D3(BJ)": 23.6, "ωB97M-V in C-PCM": 31.2}, "energy_without_thermal_terms_by_ωB97M-V_kJ_per_mol": -50.2, "centre": "Si2", "centre's_charge": 1.75, "centre's_neighbours": [{"atoms": "Si2–N7", "group": "NH(Si), which leaves", "length_ang": 1.745, "bond_order": 0.74, "charge": -1.18, "hydrogen_bonds_accepted": 0}, {"atoms": "Si2–F1", "group": "F", "length_ang": 1.754, "bond_order": 0.42, "charge": -0.62, "hydrogen_bonds_accepted": 0, "angle_from_the_leaving_atom": 90}, {"atoms": "Si2–N3", "group": "NH(Si)", "length_ang": 1.756, "bond_order": 0.7, "charge": -1.17, "hydrogen_bonds_accepted": 1, "angle_from_the_leaving_atom": 121}, {"atoms": "Si2–N5", "group": "NH(Si)", "length_ang": 1.741, "bond_order": 0.74, "charge": -1.18, "hydrogen_bonds_accepted": 0, "angle_from_the_leaving_atom": 119}, {"atoms": "Si2–O9", "group": "O(N)", "length_ang": 1.856, "bond_order": 0.47, "charge": -0.64, "hydrogen_bonds_accepted": 0, "angle_from_the_leaving_atom": 91}]}, {"point": "saddle 2", "what": "Between the two ends of its descents, H29 moves from O11 to N5.", "unstable_mode_per_cm": "267i", "that_mode_mostly_changes": ["O11–H29", "N5–H29"], "free_energy_at_25_C_kJ_per_mol": {"ωB97M-V": 69.9, "PBE0-D3(BJ)": 64.1, "r²SCAN-D4": 52.9, "LC-ωPBE-D3(BJ)": 65.8, "ωB97M-V in C-PCM": 75.1}, "energy_without_thermal_terms_by_ωB97M-V_kJ_per_mol": 4.2, "centre": "Si2", "centre's_charge": 1.78, "centre's_neighbours": [{"atoms": "Si2–N7", "group": "NH(Si), which leaves", "length_ang": 1.728, "bond_order": 0.78, "charge": -1.17, "hydrogen_bonds_accepted": 0}, {"atoms": "Si2–F1", "group": "F", "length_ang": 1.751, "bond_order": 0.42, "charge": -0.61, "hydrogen_bonds_accepted": 0, "angle_from_the_leaving_atom": 89}, {"atoms": "Si2–N3", "group": "NH(Si)", "length_ang": 1.723, "bond_order": 0.79, "charge": -1.17, "hydrogen_bonds_accepted": 0, "angle_from_the_leaving_atom": 128}, {"atoms": "Si2–N5", "group": "NH₂(Si)", "length_ang": 1.851, "bond_order": 0.55, "charge": -1.01, "hydrogen_bonds_accepted": 0, "angle_from_the_leaving_atom": 115}, {"atoms": "Si2–O9", "group": "O(N)", "length_ang": 1.819, "bond_order": 0.51, "charge": -0.64, "hydrogen_bonds_accepted": 0, "angle_from_the_leaving_atom": 94}], "other_changing_bonds": [{"atoms": "N5–H29", "length_ang": 1.16, "bond_order": 0.57}, {"atoms": "O11–H29", "length_ang": 1.398, "bond_order": 0.28}]}, {"point": "intermediate 2", "what": "an adduct", "molecules": "Si₄H₁₅N₄OF + 3 H₂O", "free_energy_at_25_C_kJ_per_mol": {"ωB97M-V": 29.0, "PBE0-D3(BJ)": 36.7, "r²SCAN-D4": 26.1, "LC-ωPBE-D3(BJ)": 30.6, "ωB97M-V in C-PCM": 43.5}, "energy_without_thermal_terms_by_ωB97M-V_kJ_per_mol": -42.5, "note": "It's the same molecule as intermediate 3, but for its conformer and any protons away from the centre, with a like group named as the one that leaves. So no saddle need be crossed between them.", "centre": "Si2", "centre's_charge": 1.78, "centre's_neighbours": [{"atoms": "Si2–N7", "group": "NH(Si), which leaves", "length_ang": 1.724, "bond_order": 0.79, "charge": -1.16, "hydrogen_bonds_accepted": 0}, {"atoms": "Si2–F1", "group": "F", "length_ang": 1.757, "bond_order": 0.42, "charge": -0.61, "hydrogen_bonds_accepted": 0, "angle_from_the_leaving_atom": 89}, {"atoms": "Si2–N3", "group": "NH(Si)", "length_ang": 1.724, "bond_order": 0.79, "charge": -1.17, "hydrogen_bonds_accepted": 0, "angle_from_the_leaving_atom": 128}, {"atoms": "Si2–N5", "group": "NH₂(Si)", "length_ang": 1.889, "bond_order": 0.5, "charge": -0.94, "hydrogen_bonds_accepted": 0, "angle_from_the_leaving_atom": 116}, {"atoms": "Si2–O9", "group": "O(N)", "length_ang": 1.778, "bond_order": 0.54, "charge": -0.63, "hydrogen_bonds_accepted": 1, "angle_from_the_leaving_atom": 96}]}, {"point": "intermediate 3", "what": "an adduct", "molecules": "Si₄H₁₅N₄OF + 3 H₂O", "free_energy_at_25_C_kJ_per_mol": {"ωB97M-V": 23.6, "PBE0-D3(BJ)": 29.0, "r²SCAN-D4": 19.0, "LC-ωPBE-D3(BJ)": 26.3, "ωB97M-V in C-PCM": 31.1}, "energy_without_thermal_terms_by_ωB97M-V_kJ_per_mol": -47.7, "note": "It's the same molecule as intermediate 2, but for its conformer and any protons away from the centre, with a like group named as the one that leaves. So no saddle need be crossed between them.", "centre": "Si2", "centre's_charge": 1.78, "centre's_neighbours": [{"atoms": "Si2–N7", "group": "NH₂(Si), which leaves", "length_ang": 1.986, "bond_order": 0.43, "charge": -0.94, "hydrogen_bonds_accepted": 0}, {"atoms": "Si2–F1", "group": "F", "length_ang": 1.719, "bond_order": 0.47, "charge": -0.61, "hydrogen_bonds_accepted": 0, "angle_from_the_leaving_atom": 175}, {"atoms": "Si2–N3", "group": "NH(Si)", "length_ang": 1.73, "bond_order": 0.76, "charge": -1.18, "hydrogen_bonds_accepted": 0, "angle_from_the_leaving_atom": 92}, {"atoms": "Si2–N5", "group": "NH(Si)", "length_ang": 1.734, "bond_order": 0.75, "charge": -1.18, "hydrogen_bonds_accepted": 0, "angle_from_the_leaving_atom": 91}, {"atoms": "Si2–O9", "group": "O(N)", "length_ang": 1.702, "bond_order": 0.64, "charge": -0.64, "hydrogen_bonds_accepted": 0, "angle_from_the_leaving_atom": 82}]}, {"point": "saddle 3", "what": "Between the two ends of its descents, Si2–N7 breaks.", "unstable_mode_per_cm": "95i", "that_mode_mostly_changes": ["Si2–N7"], "free_energy_at_25_C_kJ_per_mol": {"ωB97M-V": 35.3, "PBE0-D3(BJ)": 45.1, "r²SCAN-D4": 34.9, "LC-ωPBE-D3(BJ)": 43.2, "ωB97M-V in C-PCM": 44.9}, "energy_without_thermal_terms_by_ωB97M-V_kJ_per_mol": -22.8, "centre": "Si2", "centre's_charge": 1.84, "centre's_neighbours": [{"atoms": "Si2–N7", "group": "NH₂(Si), which leaves", "length_ang": 2.629, "bond_order": 0.15, "charge": -1.0, "hydrogen_bonds_accepted": 0}, {"atoms": "Si2–F1", "group": "F", "length_ang": 1.659, "bond_order": 0.55, "charge": -0.6, "hydrogen_bonds_accepted": 0, "angle_from_the_leaving_atom": 177}, {"atoms": "Si2–N3", "group": "NH(Si)", "length_ang": 1.712, "bond_order": 0.78, "charge": -1.17, "hydrogen_bonds_accepted": 1, "angle_from_the_leaving_atom": 81}, {"atoms": "Si2–N5", "group": "NH(Si)", "length_ang": 1.701, "bond_order": 0.81, "charge": -1.18, "hydrogen_bonds_accepted": 0, "angle_from_the_leaving_atom": 82}, {"atoms": "Si2–O9", "group": "O(N)", "length_ang": 1.665, "bond_order": 0.69, "charge": -0.63, "hydrogen_bonds_accepted": 0, "angle_from_the_leaving_atom": 81}]}, {"point": "the products' complex", "molecules": "Si₃H₁₂N₃O₂F + SiH₅N + 2 H₂O", "free_energy_at_25_C_kJ_per_mol": {"ωB97M-V": -4.1, "PBE0-D3(BJ)": 1.2, "r²SCAN-D4": -9.2, "LC-ωPBE-D3(BJ)": -0.5, "ωB97M-V in C-PCM": 1.6}, "energy_without_thermal_terms_by_ωB97M-V_kJ_per_mol": -68.9, "centre": "Si2", "centre's_charge": 1.81, "centre's_neighbours": [{"atoms": "Si2–N7", "group": "NH₂(Si), which leaves", "length_ang": 3.712, "bond_order": 0, "charge": -1.01, "hydrogen_bonds_accepted": 1}, {"atoms": "Si2–F1", "group": "F", "length_ang": 1.734, "bond_order": 0.47, "charge": -0.62, "hydrogen_bonds_accepted": 1}, {"atoms": "Si2–N3", "group": "NH(Si)", "length_ang": 1.728, "bond_order": 0.76, "charge": -1.18, "hydrogen_bonds_accepted": 0}, {"atoms": "Si2–N5", "group": "NH(Si)", "length_ang": 1.731, "bond_order": 0.75, "charge": -1.19, "hydrogen_bonds_accepted": 0}, {"atoms": "Si2–O9", "group": "O(N)", "length_ang": 1.937, "bond_order": 0.37, "charge": -0.6, "hydrogen_bonds_accepted": 0}, {"atoms": "Si2–O11", "group": "OH", "length_ang": 1.672, "bond_order": 0.69, "charge": -0.93, "hydrogen_bonds_accepted": 0}]}], "barrier": {"at_25_C_kJ_per_mol": {"ωB97M-V": 69.9, "PBE0-D3(BJ)": 64.1, "r²SCAN-D4": 52.9, "LC-ωPBE-D3(BJ)": 65.8, "ωB97M-V in C-PCM": 75.1}, "range_over_the_methods_kJ_per_mol": 22.2, "that_range_as_percent_of_ωB97M-V's_barrier": 32, "by_ωB97M-V_it_runs": "from the separate reactants to saddle 2", "its_parts_by_ωB97M-V_kJ_per_mol": {"energy_in_a_vacuum": 17.3, "the_continuum": -13.1, "zero_point_energy": 4.6, "thermal_enthalpy": -4.9, "minus_T_times_entropy": 66.0}, "the_same_rise_by_the_structures'_B3LYP-D4_kJ_per_mol": 73.6}, "rates": [{"celsius": 25, "barrier_by_ωB97M-V_kJ_per_mol": 69.9, "log10_of_the_rate_per_second_with_1_mol_per_L_of_etchant": {"ωB97M-V": 0.5, "PBE0-D3(BJ)": 1.6, "r²SCAN-D4": 3.5, "LC-ωPBE-D3(BJ)": 1.3, "ωB97M-V in C-PCM": -0.4}, "log10_of_the_dilute_rate_constant_from_the_separate_reactants_by_ωB97M-V_L_per_mol_s": 0.5}, {"celsius": 80, "barrier_by_ωB97M-V_kJ_per_mol": 81.9, "log10_of_the_rate_per_second_with_1_mol_per_L_of_etchant": {"ωB97M-V": 0.7, "PBE0-D3(BJ)": 1.6, "r²SCAN-D4": 3.3, "LC-ωPBE-D3(BJ)": 1.4, "ωB97M-V in C-PCM": 0.0}}], "other_minima": [{"point": "intermediate 4", "what": "an adduct", "molecules": "Si₄H₁₄N₃OF + H₃NO + 2 H₂O", "free_energy_at_25_C_kJ_per_mol": {"ωB97M-V": 19.2, "PBE0-D3(BJ)": 24.5, "r²SCAN-D4": 15.7, "LC-ωPBE-D3(BJ)": 20.8, "ωB97M-V in C-PCM": 28.7}, "energy_without_thermal_terms_by_ωB97M-V_kJ_per_mol": -56.1, "centre": "Si2", "centre's_charge": 1.78, "centre's_neighbours": [{"atoms": "Si2–N7", "group": "NH₂(Si), which leaves", "length_ang": 2.016, "bond_order": 0.41, "charge": -0.93, "hydrogen_bonds_accepted": 0}, {"atoms": "Si2–F1", "group": "F", "length_ang": 1.752, "bond_order": 0.44, "charge": -0.59, "hydrogen_bonds_accepted": 1, "angle_from_the_leaving_atom": 178}, {"atoms": "Si2–N3", "group": "NH(Si)", "length_ang": 1.75, "bond_order": 0.73, "charge": -1.17, "hydrogen_bonds_accepted": 1, "angle_from_the_leaving_atom": 91}, {"atoms": "Si2–N5", "group": "NH(Si)", "length_ang": 1.73, "bond_order": 0.76, "charge": -1.18, "hydrogen_bonds_accepted": 0, "angle_from_the_leaving_atom": 91}, {"atoms": "Si2–O12", "group": "OH", "length_ang": 1.664, "bond_order": 0.72, "charge": -0.89, "hydrogen_bonds_accepted": 1, "angle_from_the_leaving_atom": 85}]}], "net_reaction": {"about": "That bond's reaction with the neutral reagent, between separate molecules in the continuum with no explicit water, each at 1 mol/L but for water, which is pure. Against eight measured equilibria, ωB97M-V's net reactions are 28 kJ/mol (109%) too favourable for the four in which HF replaces a borate's OH, and 6 (47%) off on average for the rest.", "smiles": "F[Si](N[SiH3])(N[SiH3])N[SiH3] + NO >> NO[Si](F)(N[SiH3])N[SiH3] + N[SiH3]", "free_energy_at_25_C_kJ_per_mol": {"ωB97M-V": -20.9, "PBE0-D3(BJ)": -14.6, "r²SCAN-D4": -23.8, "LC-ωPBE-D3(BJ)": -12.7, "CCSD(T)": -21.3, "ωB97M-V in C-PCM": -21.7}, "energy_without_thermal_terms_by_ωB97M-V_kJ_per_mol": -18.0}, "other_saddles_or_held_points": {"about": "These are the structures' own B3LYP-D4 energies, with no thermal terms, above the reactants' complex. None is on the paths above.", "list": [{"between": ["an adduct", "an adduct"], "is_a_saddle": true, "energy_kJ_per_mol": 14.1, "changing_bonds_ang": ["N–H 1.27", "O–H 1.24"]}, {"between": ["intermediate 4", "an adduct"], "is_a_saddle": true, "energy_kJ_per_mol": 24.4, "changing_bonds_ang": ["N–H 1.28", "N–H 1.33"]}, {"between": ["the reactants' complex", "an adduct"], "is_a_saddle": true, "energy_kJ_per_mol": 27.5, "changing_bonds_ang": ["Si–O 2.63"]}, {"between": ["the reactants' complex", "an adduct"], "is_a_saddle": true, "energy_kJ_per_mol": 35.3, "changing_bonds_ang": ["Si–O 2.38"]}, {"between": ["intermediate 4", "an adduct"], "is_a_saddle": true, "energy_kJ_per_mol": 49.8, "changing_bonds_ang": ["N–H 1.63", "O–H 1.53", "O–H 1.03", "O–H 1.29", "O–H 1.14", "O–H 1.04"]}, {"between": ["intermediate 3", "an adduct"], "is_a_saddle": true, "energy_kJ_per_mol": 50.2, "changing_bonds_ang": ["N–H 1.67", "O–H 1.55", "O–H 1.03", "O–H 1.22", "O–H 1.03", "O–H 1.20"]}, {"between": ["the reactants' complex", "intermediate 2"], "is_a_saddle": true, "energy_kJ_per_mol": 50.5, "changing_bonds_ang": ["Si–O 1.88", "O–H 1.47", "O–H 1.26", "O–H 1.05", "O–H 1.17"]}, {"between": ["intermediate 2", "an adduct"], "is_a_saddle": true, "energy_kJ_per_mol": 50.6, "changing_bonds_ang": ["N–H 1.67", "O–H 1.54", "O–H 1.03", "O–H 1.20", "O–H 1.03", "O–H 1.23"]}, {"between": ["intermediate 4", "a side reaction's product"], "is_a_saddle": true, "energy_kJ_per_mol": 69.6, "changing_bonds_ang": ["Si–N 2.60"]}]}, "starts_in_the_search": 7286, "series": ["SiF–NHSiH₃, with F or NHSiH₃ on the centre, in which what changes is the number of NHSiH₃ groups on the centre", "Si(NHSiH₃)₂F–NHSiH₃ with each etchant"], "structures_ang": {"the separate cluster": ["F 2.335 0.497 1.567", "Si 1.005 0.212 0.675", "N 0.763 -1.472 0.594", "Si -0.725 -2.318 0.884", "N 1.253 0.856 -0.883", "Si 0.947 0.055 -2.392", "N -0.323 0.971 1.425", "Si -1.495 1.994 0.653", "H 1.566 -2.056 0.354", "H -1.124 -2.294 2.315", "H -0.524 -3.727 0.468", "H -1.836 -1.725 0.099", "H 1.613 1.810 -0.951", "H 1.922 -1.033 -2.667", "H 1.054 1.072 -3.465", "H -0.410 -0.544 -2.410", "H -0.460 0.817 2.426", "H -0.924 3.302 0.241", "H -2.584 2.236 1.629", "H -2.053 1.347 -0.560"], "the reactants' complex": ["F 2.141 -0.290 1.247", "Si 0.533 -0.534 1.386", "N -0.224 1.000 1.268", "Si -1.790 1.264 0.534", "N 0.021 -1.526 0.110", "Si -0.915 -2.979 0.222", "N 0.253 -1.263 2.899", "Si -0.849 -0.778 4.150", "O -0.118 2.860 -2.934", "N -0.464 1.600 -3.504", "O 0.859 -0.635 -2.593", "O 1.487 2.421 -0.814", "O 3.154 0.299 -1.470", "H 0.049 1.704 1.960", "H -2.814 0.317 1.041", "H -2.197 2.649 0.868", "H -1.711 1.106 -0.934", "H 0.284 -1.242 -0.846", "H -0.171 -4.090 0.872", "H -2.162 -2.769 1.000", "H -1.264 -3.388 -1.161", "H 0.839 -2.068 3.132", "H -0.375 0.415 4.900", "H -2.173 -0.446 3.571", "H -0.983 -1.910 5.096", "H -0.322 1.705 -4.513", "H 0.476 2.651 -2.165", "H -1.475 1.492 -3.371", "H 0.886 -1.255 -3.337", "H 0.376 0.180 -2.933", "H 0.959 1.990 -0.113", "H 2.157 1.738 -1.059", "H 2.383 -0.125 -1.926", "H 3.150 -0.094 -0.582"], "saddle 1": ["F 1.169 -2.294 1.620", "Si 0.641 -0.926 0.842", "N 0.647 0.127 2.186", "Si 1.033 -0.246 3.831", "N 1.835 -0.588 -0.353", "Si 1.796 -1.206 -1.978", "N -0.782 -1.559 0.137", "Si -1.418 -3.162 0.276", "O -0.457 1.202 -0.215", "N 0.570 2.011 -0.684", "O -2.165 0.877 -2.230", "O -2.036 2.450 1.543", "O -0.318 2.590 -3.355", "H 0.316 1.073 2.011", "H 0.858 1.000 4.618", "H 0.151 -1.297 4.403", "H 2.434 -0.717 3.989", "H 2.769 -0.382 0.009", "H 3.093 -0.869 -2.614", "H 1.600 -2.677 -2.043", "H 0.698 -0.568 -2.743", "H -1.340 -0.907 -0.410", "H -1.758 -3.522 1.678", "H -0.467 -4.189 -0.223", "H -2.655 -3.218 -0.541", "H 1.444 1.449 -0.688", "H 0.379 2.336 -1.661", "H 0.711 2.836 -0.082", "H -3.006 1.293 -1.990", "H -1.577 0.986 -1.427", "H -1.440 1.986 0.890", "H -1.868 2.001 2.385", "H 0.210 2.133 -4.027", "H -1.065 1.976 -3.155"], "intermediate 1": ["F -0.601 -0.650 1.966", "Si 0.192 0.333 0.750", "N 1.621 -0.680 0.858", "Si 1.966 -1.731 2.194", "N -1.073 -0.080 -0.373", "Si -2.388 -1.153 -0.082", "N 0.005 1.737 1.770", "Si -0.937 1.842 3.209", "O 1.120 1.320 -0.519", "N 0.449 2.390 -1.110", "O -0.430 1.383 -3.510", "O 1.199 -2.511 -1.329", "O 0.170 -1.260 -3.539", "H 2.454 -0.300 0.406", "H 3.380 -2.170 2.045", "H 1.835 -1.087 3.528", "H 1.110 -2.942 2.182", "H 1.303 -1.886 -0.568", "H -3.171 -1.233 -1.347", "H -1.985 -2.543 0.267", "H -3.310 -0.682 0.984", "H 0.617 2.533 1.598", "H -0.917 3.265 3.648", "H -0.430 1.030 4.349", "H -2.353 1.454 2.988", "H 0.532 -3.149 -1.033", "H 0.038 2.090 -2.041", "H 1.119 3.154 -1.273", "H -0.932 0.144 -1.354", "H -1.389 1.419 -3.640", "H -0.201 0.417 -3.528", "H 0.555 -1.687 -2.731", "H -0.299 2.756 -0.497", "H 0.752 -1.525 -4.268"], "saddle 2": ["F -0.759 -1.051 2.127", "Si 0.376 -0.230 1.077", "N 1.670 -1.141 1.760", "Si 1.576 -2.297 3.039", "N -0.504 -0.998 -0.359", "Si -1.782 -2.223 -0.095", "N -0.270 1.281 1.606", "Si -1.632 1.513 2.647", "O 1.583 0.522 -0.057", "N 1.199 1.533 -0.948", "O -1.251 0.994 -1.761", "O -0.400 0.677 -4.224", "O 2.224 0.930 -3.499", "H 2.603 -0.958 1.396", "H 2.964 -2.768 3.293", "H 1.051 -1.732 4.309", "H 0.749 -3.485 2.705", "H 0.204 -1.370 -1.004", "H -2.154 -2.700 -1.450", "H -1.279 -3.362 0.696", "H -2.948 -1.571 0.529", "H 0.216 2.139 1.352", "H -1.848 2.982 2.744", "H -1.435 1.001 4.029", "H -2.875 0.903 2.112", "H -0.735 1.378 -4.802", "H 0.151 1.468 -1.229", "H 1.744 1.412 -1.833", "H -0.952 -0.126 -0.979", "H -2.028 1.474 -1.439", "H 1.303 0.865 -3.866", "H -0.821 0.845 -3.323", "H 1.409 2.458 -0.549", "H 2.651 1.638 -4.004"], "intermediate 2": ["F -0.772 -0.565 1.689", "Si 0.244 0.264 0.520", "N 1.595 -0.634 1.104", "Si 1.591 -1.848 2.331", "N -0.811 -0.598 -0.788", "Si -2.479 -1.156 -0.363", "N -0.367 1.771 1.093", "Si -1.356 2.040 2.485", "O 1.264 0.952 -0.764", "N 0.641 1.842 -1.694", "O -2.156 2.379 -1.743", "O 0.840 -2.735 -1.667", "O 2.729 -0.823 -2.210", "H 2.494 -0.457 0.661", "H 2.989 -2.347 2.442", "H 1.187 -1.343 3.668", "H 0.722 -3.010 2.011", "H -0.249 -1.428 -1.110", "H -3.139 -1.431 -1.661", "H -2.367 -2.401 0.416", "H -3.188 -0.080 0.346", "H -0.005 2.615 0.654", "H -1.473 3.515 2.645", "H -0.774 1.496 3.739", "H -2.729 1.491 2.354", "H 0.531 -3.128 -2.497", "H -1.182 2.198 -1.705", "H 0.966 1.541 -2.618", "H -0.854 0.002 -1.621", "H -2.428 2.372 -0.813", "H 2.272 -0.148 -1.645", "H 1.592 -2.145 -1.924", "H 1.080 2.756 -1.540", "H 3.593 -0.960 -1.793"], "intermediate 3": ["F -1.451 -1.352 0.417", "Si -0.090 -0.694 -0.403", "N -0.997 0.703 -0.871", "Si -2.693 0.944 -0.668", "N 0.005 -2.105 -1.408", "Si -1.045 -3.474 -1.351", "N 1.575 0.043 -1.196", "Si 3.124 -0.669 -0.618", "O 0.858 -0.647 1.010", "N 0.328 -0.907 2.309", "O -0.163 3.370 1.484", "O 1.786 2.771 -0.345", "O -1.139 1.293 2.956", "H -0.513 1.464 -1.341", "H -3.126 1.033 0.752", "H -3.514 -0.118 -1.305", "H -3.031 2.239 -1.318", "H 0.716 -2.149 -2.135", "H -2.467 -3.150 -1.637", "H -1.009 -4.190 -0.048", "H -0.578 -4.421 -2.400", "H 1.511 0.008 -2.220", "H 2.962 -2.116 -0.382", "H 4.113 -0.463 -1.705", "H 3.563 0.058 0.586", "H -0.935 3.732 1.024", "H -0.139 -1.819 2.273", "H 1.162 -1.039 2.888", "H -0.515 2.602 2.006", "H 1.066 2.983 0.302", "H 1.606 1.059 -0.958", "H 1.688 3.428 -1.051", "H -0.631 0.446 2.752", "H -2.029 1.138 2.602"], "saddle 3": ["F -1.898 -1.505 0.844", "Si -0.473 -0.907 0.242", "N -1.065 0.626 -0.240", "Si -2.644 1.264 0.140", "N -0.121 -2.178 -0.831", "Si -1.084 -3.594 -1.125", "N 1.725 0.078 -0.814", "Si 3.128 -0.433 0.097", "O 0.506 -0.983 1.587", "N 0.369 0.024 2.598", "O -0.004 2.751 2.089", "O 0.998 2.993 -0.428", "O -1.134 0.227 -3.210", "H -0.371 1.356 -0.415", "H -2.946 1.268 1.593", "H -3.701 0.482 -0.546", "H -2.669 2.660 -0.358", "H 0.721 -2.111 -1.397", "H -2.440 -3.258 -1.629", "H -1.252 -4.424 0.095", "H -0.372 -4.389 -2.154", "H 1.734 -0.198 -1.799", "H 3.101 -1.905 0.255", "H 4.408 -0.077 -0.577", "H 3.104 0.243 1.413", "H 0.521 3.163 2.791", "H -0.265 -0.374 3.299", "H 1.292 0.043 3.042", "H 0.089 1.769 2.237", "H 0.648 3.014 0.498", "H 1.586 1.096 -0.795", "H 0.449 3.619 -0.924", "H -0.817 -0.679 -3.344", "H -1.123 0.339 -2.236"], "the products' complex": ["F -0.651 -1.051 1.632", "Si 0.309 0.275 1.058", "N 1.513 0.052 2.278", "Si 2.991 0.921 2.454", "N -1.014 1.382 1.195", "Si -1.027 3.053 0.777", "N -1.729 -1.165 -1.690", "Si -1.929 -0.056 -3.013", "O 1.368 1.801 0.505", "N 1.851 1.799 -0.790", "O 0.604 -0.427 -0.431", "O -0.165 -3.604 0.811", "O -1.042 -4.147 -1.756", "H 1.336 -0.684 2.959", "H 2.842 2.338 2.878", "H 3.749 0.233 3.539", "H 3.859 0.896 1.246", "H -1.882 1.003 1.569", "H -0.628 3.328 -0.630", "H -2.439 3.511 0.920", "H -0.206 3.926 1.657", "H -2.415 -1.089 -0.936", "H -0.774 -0.232 -3.927", "H -3.179 -0.240 -3.801", "H -1.931 1.318 -2.455", "H -0.360 -2.691 1.116", "H -0.220 -0.759 -0.894", "H 2.881 1.850 -0.794", "H 1.477 2.601 -1.320", "H 1.536 0.904 -1.233", "H -0.764 -3.988 -0.822", "H -1.825 -4.713 -1.689", "H -0.532 -4.182 1.497", "H -1.606 -2.161 -1.912"], "intermediate 4": ["F 0.434 -1.648 0.003", "Si 0.528 0.096 -0.124", "N 0.082 -0.008 -1.813", "Si 0.264 -1.458 -2.765", "N 2.190 0.044 0.354", "Si 3.068 -1.349 0.881", "N 0.582 2.109 -0.238", "Si 0.562 2.982 1.346", "O -1.018 -3.063 1.783", "N -1.587 -1.880 2.342", "O -3.053 1.603 0.378", "O -0.659 0.328 1.019", "O -2.804 0.364 -2.132", "H 0.219 0.838 -2.367", "H -0.772 -2.465 -2.437", "H 0.086 -1.054 -4.184", "H 1.598 -2.096 -2.635", "H 2.738 0.901 0.345", "H 2.448 -2.013 2.056", "H 4.420 -0.876 1.281", "H 3.244 -2.382 -0.172", "H -1.837 0.236 -1.989", "H 1.333 2.202 2.331", "H -0.841 3.176 1.746", "H 1.215 4.292 1.118", "H -0.432 -2.721 1.077", "H -2.603 -1.996 2.278", "H -3.121 1.245 -0.533", "H -2.207 1.212 0.690", "H 1.384 2.407 -0.808", "H -0.241 2.407 -0.777", "H -0.999 -0.481 1.510", "H -2.861 0.947 -2.905", "H -1.358 -1.899 3.341"]}, "run_times": ["search by a learned potential (OrbMol-v2) plus a model of solvation (34 atoms): 990 s on 32 vCPUs (AMD EPYC).", "convergence of saddles, with the descents to their ends, by B3LYP-D4 in C-PCM water, in PySCF, 22 runs (34 atoms): 115 to 1,784 s each on 16 vCPUs (AMD EPYC, Intel Xeon).", "relaxation of the lowest candidates by B3LYP-D4 in C-PCM water, in PySCF, 6 runs (34 atoms): 395 to 850 s each on 16 vCPUs (AMD EPYC, Intel Xeon).", "vibrations by B3LYP-D4 in C-PCM water, in PySCF, 9 runs (34 atoms): 916 to 1,264 s each on 32 vCPUs (AMD EPYC, Intel Xeon).", "def2-TZVPD single points in PySCF, in four functionals in SMD water, and in ωB97M-V also in C-PCM and a vacuum, 13 runs (34 atoms): 662 to 1,359 s each on 8 vCPUs (AMD EPYC, Intel Xeon).", "search by a learned potential (OrbMol-v2) plus a model of solvation, 3 runs (14 to 20 atoms): 106 to 363 s each on 16 vCPUs (AMD EPYC, Intel Xeon).", "relaxation of the lowest candidates by B3LYP-D4 in C-PCM water, in PySCF, 2 runs (18 to 20 atoms): 187 to 279 s each on 8 vCPUs (AMD EPYC).", "vibrations by B3LYP-D4 in C-PCM water, in PySCF, 2 runs (18 to 20 atoms): 277 to 279 s each on 16 vCPUs (AMD EPYC, Intel Xeon).", "relaxation of the lowest candidates by B3LYP-D4 in C-PCM water, in PySCF, 3 runs (5 to 14 atoms): 19 to 138 s each on 4 vCPUs (AMD EPYC).", "vibrations by B3LYP-D4 in C-PCM water, in PySCF, 3 runs (5 to 14 atoms): 15 to 194 s each on 4 vCPUs (AMD EPYC, Intel Xeon).", "search by a learned potential (OrbMol-v2) plus a model of solvation, 2 runs (5 to 7 atoms): 22 to 72 s each on 4 vCPUs (AMD EPYC).", "def2-TZVPD single points in PySCF, in four functionals in SMD water, and in ωB97M-V also in C-PCM and a vacuum, 5 runs (5 to 20 atoms): 28 to 386 s each on 4 vCPUs (AMD EPYC)."]}